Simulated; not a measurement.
{"formula": "Cs2CdO2", "space_group": "C2/m", "property": "phonon spectrum", "method": {"name": "harmonic phonons by finite displacements in r²SCAN+rVV10", "program": "Our DFT code for the forces and phonopy 4.13 for the interpolation, with our own scripts for the force constants and sums", "known_error": "In our tests of r²SCAN, 11 of 136 crystals with a measured structure had an imaginary mode, and in 7 crystals whose lowest mode was at 20i to 73i cm⁻¹, VASP's lay within 9 cm⁻¹ of it."}, "notes": ["The LO–TO splitting is from Born charges and ε∞ found by perturbation theory in our DFT code with r²SCAN.", "The optical frequencies at Γ are without the shift of the longitudinal modes.", "The zone's boundary is listed only where a wave doubles the cell.", "A negative frequency is an imaginary one.", "Wavevectors q are in the reciprocal axes of the conventional cell.", "The remaining notes are on the crystal's structure and ground state.", "The gap of an oxide of Zn, Cd, In or tetravalent Sn in r²SCAN+rVV10 is often half the real one."], "caution": "Some of these results are doubtful; see the notes after them.", "structure": {"cell": {"a": 12.721, "b": 6.159, "c": 7.754, "beta": 120.31}, "sites": [["Cs", "4i", 0.0178, 0, 0.2565], ["Cs", "4i", 0.328, 0, 0.8966], ["Cd", "4i", 0.3582, 0, 0.3882], ["O", "4i", 0.1941, 0, 0.1364], ["O", "4i", 0.4881, 0, 0.6866]], "relaxed_in": "r²SCAN+rVV10", "starting_structure": "a calculated one from the Open Quantum Materials Database"}, "values": {"has_imaginary_modes": null, "highest_frequency_cm-1": 599, "optical_frequencies_at_gamma_cm-1": [33, 49, 56, 56, 58, 60, 68, 69, 82, 82, 85, 86, 93, 103, 105, 118, 147, 160, 186, 202, 207, 283, 304, 499, 500, 534, 553], "highest_longitudinal_frequency_at_gamma_cm-1": 599, "frequencies_at_zone_boundary_cm-1": {"q = (1, 0, 1/2)": [7, 28, 30, 44, 48, 52, 55, 64, 67, 69, 72, 73, 83, 84, 85, 87, 101, 105, 118, 152, 158, 187, 203, 215, 324, 330, 496, 502, 540, 551], "q = (0, 0, 1/2)": [20, 31, 36, 45, 51, 55, 56, 57, 62, 67, 77, 79, 85, 86, 87, 87, 91, 104, 123, 148, 154, 189, 200, 208, 284, 314, 508, 509, 561, 568], "q = (1, 0, 0)": [27, 33, 35, 39, 43, 47, 49, 54, 60, 64, 78, 79, 82, 83, 91, 93, 94, 106, 123, 145, 152, 188, 202, 228, 289, 305, 503, 513, 539, 578], "q = (1/2, 1/2, 0)": [30, 35, 40, 49, 51, 56, 57, 62, 64, 70, 72, 77, 77, 87, 89, 92, 104, 141, 154, 162, 199, 217, 232, 235, 286, 306, 501, 504, 547, 556], "q = (1/2, 1/2, 1/2)": [33, 40, 44, 49, 57, 57, 60, 61, 63, 68, 70, 76, 81, 84, 88, 90, 101, 147, 159, 175, 190, 194, 212, 250, 298, 317, 500, 505, 538, 558]}, "dispersion_cm-1": {"(ζ, 0, 0)": {"ζ = 0": [0, 0, 0, 33, 49, 56, 58, 58, 64, 68, 69, 82, 85, 85, 86, 93, 105, 113, 118, 147, 160, 186, 202, 223, 302, 304, 499, 503, 553, 587], "ζ = 1/2*": [16, 24, 37, 39, 43, 52, 54, 59, 60, 63, 70, 78, 81, 88, 90, 92, 103, 105, 120, 151, 157, 187, 211, 214, 294, 307, 502, 506, 546, 584], "ζ = 1": [27, 33, 35, 39, 43, 47, 49, 54, 60, 64, 78, 79, 82, 83, 91, 93, 94, 106, 123, 145, 152, 188, 202, 228, 289, 305, 503, 513, 539, 578]}, "(0, ζ, 0)": {"ζ = 0": [0, 0, 0, 33, 49, 56, 56, 58, 60, 68, 69, 82, 85, 86, 91, 93, 103, 105, 122, 147, 160, 202, 207, 267, 283, 304, 499, 500, 534, 553], "ζ = 1/12*": [-3, 4, 14, 36, 49, 56, 56, 58, 61, 67, 71, 80, 86, 86, 91, 94, 102, 110, 125, 147, 163, 202, 208, 267, 283, 304, 499, 500, 534, 553], "ζ = 1/2*": [21, 27, 51, 51, 53, 55, 56, 62, 63, 68, 70, 77, 77, 87, 88, 94, 103, 147, 148, 158, 198, 219, 231, 248, 282, 305, 502, 505, 537, 560], "ζ = 1": [27, 33, 35, 39, 43, 47, 49, 54, 60, 64, 78, 79, 82, 83, 91, 93, 94, 106, 123, 145, 152, 188, 202, 228, 289, 305, 503, 513, 539, 578]}, "(0, 0, ζ)": {"ζ = 0": [0, 0, 0, 33, 49, 56, 57, 58, 61, 68, 69, 82, 82, 85, 86, 93, 105, 118, 119, 147, 160, 186, 202, 222, 284, 304, 499, 506, 553, 587], "ζ = 1/4*": [11, 19, 33, 38, 50, 50, 54, 58, 66, 67, 72, 79, 82, 85, 87, 91, 105, 108, 119, 148, 159, 187, 199, 216, 284, 310, 504, 507, 555, 580], "ζ = 1/2": [20, 31, 36, 45, 51, 55, 56, 57, 62, 67, 77, 79, 85, 86, 87, 87, 91, 104, 123, 148, 154, 189, 200, 208, 284, 314, 508, 509, 561, 568]}}, "density_of_states": {"bin_width_cm-1": 40, "percent_of_modes": [8, 32, 18, 8, 6, 6, 1, 6, 1, 0, 0, 0, 7, 5, 2], "percent_imaginary": "<0.1"}, "mean_frequency_cm-1": null, "zero_point_energy_meV_per_atom": null, "vibrational_entropy_J_per_K_mol_atoms": null, "isochoric_heat_capacity_J_per_K_mol_atoms": null}, "ground_state": {"method": "r²SCAN+rVV10", "program": "our DFT code", "energy_above_hull_meV_per_atom": 37, "magnetic_order": "none"}, "notes_on_the_results": {"notes": ["The force constants are from frozen waves at 6 distinct wavevectors, on a superlattice that is at least 12 Å across. One more wave was calculated, where the interpolation was imaginary.", "It isn't settled whether any mode is imaginary. The lowest calculated mode is 3i cm⁻¹ at q = (2/5, 0, −1/5). That mode's stiffness is within the calculation's noise of zero. It has 66% of its kinetic energy on Cs, 24% on Cd and 10% on O, and moves the atoms mostly along b. O moves furthest.", "The sums over the modes don't count as values, since they need every mode to be real, which is in doubt. With every imaginary mode taken as a real one of the same size, the sums over the zone give a mean frequency of 168 cm⁻¹, a zero-point energy of 31.3 meV per atom, and at 298 K an entropy of 41.0 and a heat capacity of 22.9 J/(K·mol of atoms). The lowest gap in the spectrum runs from 267 to 281 cm⁻¹.", "The dispersion's lines are in the reciprocal axes of the conventional cell, and run from Γ up to the wave that doubles the primitive cell. A point with * is interpolated, which is least sure for the lowest branches, and can make a real mode imaginary. At ζ = 0 the longitudinal modes have their shift for that direction. A mode with * that lies below the lowest calculated one may be the interpolation's own error. Here the interpolation may well make the lowest modes too soft.", "The remaining notes are on the crystal's structure and ground state.", "The crystal lies 37 meV per atom above another structure of this formula, one built by analogy with a form of Rb₂CdO₂, in space group Pbcn."]}, "run_times": {"this_property": ["Our DFT code, r²SCAN+rVV10 single point (10 atoms, 128 k-points): 30 s on 4 vCPUs (Intel Xeon).", "Our DFT code, r²SCAN+rVV10 single point, 93 runs: from 8 s (10 atoms, 128 k-points) to 1.8 min (50 atoms, 25 k-points) on 16 vCPUs, summing to 53 min.", "Our DFT code, r²SCAN DFPT permittivity and Born charges with their ground state (10 atoms, 60 k-points, further k-points of its own for the field's response): 22 s on 16 vCPUs (Intel Xeon).", "phonopy, phonon spectrum and thermal properties from given force constants (10 atoms): 3 s on 4 vCPUs (AMD EPYC).", "phonopy, phonon density of states from given force constants (10 atoms): 3 s on 4 vCPUs (AMD EPYC).", "phonopy, phonon dispersion from given force constants (10 atoms): 2 s on 4 vCPUs (AMD EPYC).", "Together these used 14 vCPU-hours."]}}